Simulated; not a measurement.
{"material": "GaN with La on 16.7% of the cation sites, as a (0001) film at -3% biaxial strain", "wanted": "its permittivity, stiffness and piezoelectric constants", "series": ["GaN with 8 X on cation sites, in a cell of 48 formula units, as a film at -3% strain: the element X changes", "Wurtzites with 8 La on cation sites, in a cell of 48 formula units, as a film at -3% strain: the host changes", "GaN with n La on cation sites, in a cell of 48 formula units, as a film at -3% strain: the number n changes", "GaN with 8 La on cation sites, in a cell of 48 formula units, as a film: the strain changes"], "method": "Plane-wave PAW DFT in our DFT code, at 0 K, in a neutral periodic cell of 48 formula units, Ga40La8N48, with a smooth cutoff centred at 570 eV (510 in HSE06). Structures were searched with the learned potential PET-MAD, and relaxed on the forces of r²SCAN+rVV10. The cations are in one fixed quasi-random arrangement. The film is a bulk cell with no surfaces, whose plane is held at this strain from the same composition's stress-free wurtzite phase (positive is tensile). Its height is free. Values in r²SCAN, PBEsol and LDA are each relaxed again in that functional, on its own lattice. Gaps are between the last filled and the first empty level on four k-points that include Γ, after a search for lower electronic states, and HSE06's are on the r²SCAN+rVV10 structures. Optical permittivities and Born charges are by perturbation theory, on k-points that our DFT code refines. The ions' harmonic response, the stiffness and the Berry phases are by finite differences on a shifted 2×2×2 k-mesh.", "definitions": "Permittivities are relative and at fixed strain, stiffnesses are at fixed field, and piezoelectric constants are the proper ones. All are those of one domain, with no part from moving walls, hopping defects or a change of phase. Axis 3 is c, from a cation to the anion that it bonds along c, and the tensors are averaged about it. d33f = e33/C33 and e31f = e31 − e33·C13/C33 are a clamped film's, kt² = e33²/(e33² + ε₀·ε33·C33), and the sound speed is the longitudinal one at open circuit. Stiffnesses are the slopes of the stress in the strained state, and C13 is that of σ3. The effective polar frequency is that at which one vibration with all the Born charges' strength would give the ions' part of the permittivity. The shifts are means along axis 3, for a field or a strain along it, and linearity is tested only there. Coordinations are Hoppe's effective ones.", "known_errors": ["Mean errors of r²SCAN+rVV10 against measurements at room temperature, with marks that were set beforehand: undoped wurtzites' stiffness, 5% on 15 values (mark 10%); undoped wurtzites' piezoelectric constants, 17% on 6 values (mark 20%); undoped wurtzites' static permittivity, 8% on 5 values (mark 15%); d33 in wurtzite alloys other than AlScN, 57% on 4 values (mark 30%), which misses; their gain in d33, 37% on 6 changes with doping (mark 50%); wurtzites' optical permittivity, 12% on 11 values (mark 10%) and 37% on 5 changes with doping (mark 50%), which misses.", "For GaN alone, the sizes were off by these amounts: static permittivity +0 to +1% (2 values); stiffness −2 to +5% (5 values); optical permittivity +1% (1 value).", "Most alloys' measured values are films' or resonators', and laboratories differ by up to about half, so that error may not all be the method's. Strained films, GaN's piezoelectric constants and hosts other than AlN, GaN and ZnO weren't checked against measurements.", "Against denser k-meshes, in three alloys, the semilocal permittivities, stiffnesses and e33 moved by 0.2% at most, and the shears' e by under 2%.", "In 8 polar cells VASP, along our DFT code's patterns of shifts, differed on average by 12.6% in the ions' part of ε33, 1.2% in e33 and 0.3% in C33.", "In 12 nitride alloys, the standard deviation between two or three quasi-random arrangements was 0 to 8% in e33, 1 to 12% in d33f and 0 to 5% in ε33."], "phases": {"wurtzite": {"static_permittivity_33": {"r²SCAN+rVV10": 14.08, "r²SCAN": 14.23, "PBEsol": 14.91, "LDA": 14.45}, "static_permittivity_11": {"r²SCAN+rVV10": 12.22, "r²SCAN": 12.23, "PBEsol": 12.99, "LDA": 12.68}, "optical_permittivity_33": {"r²SCAN+rVV10": 6.41, "r²SCAN": 6.38, "PBEsol": 7.02, "LDA": 6.87}, "optical_permittivity_11": {"r²SCAN+rVV10": 6.07, "r²SCAN": 6.04, "PBEsol": 6.67, "LDA": 6.53}, "e33_C_per_m2": {"r²SCAN+rVV10": 0.49, "r²SCAN": 0.41, "PBEsol": 0.5, "LDA": 0.59}, "e31_C_per_m2": {"r²SCAN+rVV10": -0.75, "r²SCAN": -0.73, "PBEsol": -0.75, "LDA": -0.78}, "e15_C_per_m2": {"r²SCAN+rVV10": -0.66, "r²SCAN": -0.62, "PBEsol": -0.65, "LDA": -0.69}, "d33f_pm_per_V": {"r²SCAN+rVV10": 1.51, "r²SCAN": 1.29, "PBEsol": 1.64, "LDA": 1.82}, "e31f_C_per_m2": {"r²SCAN+rVV10": -0.93, "r²SCAN": -0.87, "PBEsol": -0.93, "LDA": -1.01}, "thickness_coupling_kt2_percent": {"r²SCAN+rVV10": 0.6, "r²SCAN": 0.4, "PBEsol": 0.6, "LDA": 0.8}, "C33_GPa": {"r²SCAN+rVV10": 324, "r²SCAN": 319, "PBEsol": 304, "LDA": 325}, "C11_GPa": {"r²SCAN+rVV10": 287, "r²SCAN": 287, "PBEsol": 271, "LDA": 285}, "C12_GPa": {"r²SCAN+rVV10": 161, "r²SCAN": 156, "PBEsol": 152, "LDA": 163}, "C13_GPa": {"r²SCAN+rVV10": 119, "r²SCAN": 114, "PBEsol": 114, "LDA": 124}, "C44_GPa": {"r²SCAN+rVV10": 57, "r²SCAN": 59, "PBEsol": 54, "LDA": 56}, "sound_speed_along_c_km_per_s": {"r²SCAN+rVV10": 7.09, "r²SCAN": 7.05, "PBEsol": 6.88, "LDA": 7.02}, "gap_eV": {"r²SCAN+rVV10": 1.64, "r²SCAN": 1.65, "PBEsol": 1.2, "LDA": 1.33, "HSE06": 2.52}, "lattice_constants_A": {"r²SCAN+rVV10": [3.214, 5.45], "r²SCAN": [3.222, 5.461], "PBEsol": [3.217, 5.451], "LDA": [3.187, 5.405]}, "what_explains_them_in_r²SCAN+rVV10": {"c_over_a": 1.696, "mean_u": 0.3705, "least_and_most_buckling_of_a_column_A": [0.25, 0.87], "volume_per_cation_site_A3": 24.37, "density_g_per_cm3": 6.491, "by_element": {"Ga": {"coordination": 4.0, "bond_A": 1.941, "bader_charge_e": 1.64, "born_charge_11_33_e": [2.65, 2.82], "shift_against_N_pm_per_MV_per_cm": 0.28, "shift_against_N_pm_per_percent_of_strain": 0.38}, "La": {"coordination": 4.0, "bond_A": 2.321, "bader_charge_e": 1.83, "born_charge_11_33_e": [3.91, 4.18], "shift_against_N_pm_per_MV_per_cm": 0.54, "shift_against_N_pm_per_percent_of_strain": 2.46}, "N": {"coordination": 3.5, "bond_A": 1.954, "bader_charge_e": -1.67, "born_charge_11_33_e": [-2.86, -3.04]}}, "mean_stress_in_the_plane_GPa": -10.2, "effective_polar_frequency_11_33_per_cm": [476, 454], "ions'_part_of_the_permittivity_33": {"linear": 7.67, "between fields of ±1 MV/cm": 7.67}, "with_the_ions_clamped": {"e33_C_per_m2": -1.1, "C33_GPa": 405}, "ions'_part_of_e33_C_per_m2": {"linear": 1.59, "between strains of ±0.5%": 1.59}}}}, "changes": {"from": "GaN with La on 16.7% of the cation sites, as a (0001) film at 0% biaxial strain", "the wurtzite phase's static permittivity along c": {"r²SCAN+rVV10": -0.33, "r²SCAN": -0.35, "PBEsol": -0.49, "LDA": -0.42, "methods_agree_on_the_sign": "yes"}, "the wurtzite phase's e33, in C/m²": {"r²SCAN+rVV10": -0.43, "r²SCAN": -0.44, "PBEsol": -0.47, "LDA": -0.45, "methods_agree_on_the_sign": "yes"}, "the wurtzite phase's d33 with its plane clamped, in pm/V": {"r²SCAN+rVV10": -1.66, "r²SCAN": -1.69, "PBEsol": -1.97, "LDA": -1.79, "methods_agree_on_the_sign": "yes"}, "the wurtzite phase's thickness coupling kt², in %": {"r²SCAN+rVV10": -1.6, "r²SCAN": -1.5, "PBEsol": -1.9, "LDA": -2.0, "methods_agree_on_the_sign": "yes"}, "the wurtzite phase's C33, in GPa": {"r²SCAN+rVV10": 35, "r²SCAN": 34, "PBEsol": 35, "LDA": 38, "methods_agree_on_the_sign": "yes"}}, "r²SCAN+rVV10_structure_of_the_wurtzite_phase": {"cell_A": [[9.641, 0.0, 0.0], [0.0, 11.132, 0.0], [0.0, 0.0, 10.899]], "fractional_positions": {"Ga": "0.0014 0.0003 0.9950; 0.1595 0.2467 0.9949; 0.9938 0.1621 0.2401; 0.1604 0.4077 0.2405; 0.9924 0.9991 0.4959; 0.1493 0.2512 0.4897; 0.9952 0.1667 0.7465; 0.1651 0.4068 0.7541; 0.0071 0.5038 0.9927; 0.1582 0.7544 0.0048; 0.0033 0.6764 0.2431; 0.1587 0.9290 0.2424; 0.9964 0.5023 0.5097; 0.1497 0.7590 0.4988; 0.9952 0.6688 0.7486; 0.1504 0.9216 0.7550; 0.3270 0.9990 0.9951; 0.4967 0.2507 0.0068; 0.3264 0.1776 0.2405; 0.5123 0.4003 0.2399; 0.5097 0.2456 0.4858; 0.3250 0.1585 0.7507; 0.3264 0.4891 0.0176; 0.4973 0.7503 0.9962; 0.4983 0.9311 0.2531; 0.5080 0.7531 0.5175; 0.5019 0.9211 0.7519; 0.8295 0.2545 0.9854; 0.6719 0.1607 0.2568; 0.6757 0.9930 0.4945; 0.8332 0.2466 0.5101; 0.6665 0.1564 0.7360; 0.8451 0.4207 0.7495; 0.6673 0.5043 0.0017; 0.8450 0.7502 0.9895; 0.8465 0.9194 0.2554; 0.6769 0.4994 0.5172; 0.8362 0.7470 0.5114; 0.6767 0.6742 0.7528; 0.8407 0.9155 0.7421", "La": "0.3330 0.0091 0.5016; 0.5207 0.3885 0.7654; 0.3297 0.6717 0.2453; 0.3326 0.4811 0.4851; 0.3219 0.6745 0.7597; 0.6692 0.0030 0.0083; 0.8457 0.4109 0.2636; 0.6705 0.6866 0.2617", "N": "0.9966 0.0049 0.1767; 0.1538 0.2461 0.1752; 0.9899 0.1621 0.4284; 0.1201 0.4053 0.4148; 0.9966 0.0076 0.6780; 0.1610 0.2443 0.6792; 0.9955 0.1651 0.9280; 0.1658 0.4106 0.9359; 0.0299 0.5204 0.1684; 0.1468 0.7733 0.1777; 0.9934 0.6623 0.4306; 0.1405 0.9136 0.4184; 0.0109 0.5023 0.6910; 0.1315 0.7697 0.6746; 0.0069 0.6653 0.9275; 0.1631 0.9170 0.9369; 0.3298 0.0099 0.1875; 0.5071 0.2336 0.1842; 0.3275 0.2079 0.4155; 0.5466 0.4037 0.4206; 0.3235 0.9917 0.7128; 0.4906 0.2044 0.6575; 0.3314 0.1689 0.9359; 0.4957 0.4185 0.9713; 0.3362 0.4649 0.1981; 0.5005 0.7877 0.1635; 0.3297 0.6905 0.4744; 0.5228 0.9030 0.4285; 0.3264 0.4798 0.6947; 0.5233 0.7630 0.6910; 0.3263 0.6585 0.9844; 0.4767 0.9065 0.9250; 0.6751 0.9969 0.2200; 0.8262 0.2257 0.1640; 0.6757 0.1604 0.4375; 0.8362 0.4132 0.4766; 0.6727 0.9938 0.6828; 0.8299 0.2511 0.6899; 0.6562 0.1957 0.9112; 0.8370 0.4226 0.9355; 0.6552 0.4992 0.1745; 0.8574 0.7673 0.1669; 0.6686 0.6626 0.4721; 0.8368 0.9071 0.4380; 0.6902 0.5136 0.6935; 0.8376 0.7521 0.6887; 0.6691 0.6705 0.9372; 0.8564 0.9081 0.9181"}}, "run_times": ["one phase's search with PET-MAD, and its r²SCAN+rVV10 relaxations in our DFT code (96 atoms): 172 s on 4 vCPUs (AMD EPYC).", "one phase's search with PET-MAD, and its r²SCAN+rVV10 relaxations in our DFT code (96 atoms): 126 s on 8 vCPUs (AMD EPYC).", "one phase's r²SCAN+rVV10 relaxations in our DFT code as a clamped film, with starts and steps from PET-MAD (96 atoms): 217 s on 8 vCPUs (AMD EPYC).", "r²SCAN+rVV10 relaxations and responses to fields and strains, for 1 phase, in our DFT code (96 atoms): 129 s on one H200.", "the phases relaxed again in r²SCAN, in our DFT code, with steps from PET-MAD (96 atoms): 117 s on 8 vCPUs (AMD EPYC).", "r²SCAN relaxations and responses to fields and strains, for 1 phase, in our DFT code (96 atoms): 97 s on one H200.", "the phases relaxed again in PBEsol, in our DFT code, with steps from PET-MAD (96 atoms): 137 s on 8 vCPUs (AMD EPYC).", "PBEsol relaxations and responses to fields and strains, for 1 phase, in our DFT code (96 atoms): 76 s on one H200.", "the phases relaxed again in LDA, in our DFT code, with steps from PET-MAD (96 atoms): 102 s on 8 vCPUs (AMD EPYC).", "LDA relaxations and responses to fields and strains, for 1 phase, in our DFT code (96 atoms): 72 s on one H200.", "HSE06 single points in our DFT code, with a search for lower electronic states (96 atoms): 12 s on one H200."]}